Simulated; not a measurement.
{"formula": "V2MoCr", "space_group": "Imm2", "property": "relaxed structure and formation energy", "method": {"name": "r²SCAN", "program": "dft", "known_error": "On magnetic metals in our tests, it missed measured formation enthalpies by 0.08 eV per atom and volumes by 2% on average. Its competing phases and elements may have used any of our builds. Put on one zero, their energies agreed within 0.13 meV per atom in nine of ten, but about one magnetic run in fifty ended in another state."}, "notes": ["A learned potential took the relaxation's first steps, and DFT finished it. No distortion of lower symmetry was looked for, except any that an order of spins or orbitals brings, so the crystal may be unstable against one.", "The hull is built from a list of measured and predicted phases of these elements, in the same method. Most of those were relaxed by a learned potential and then loosely by DFT, which in a few left the potential's cell as it was.", "In our tests the cohesive energies of 22 transition metals missed by 0.4 eV per atom on average, and a compound carries its elements' errors in proportion.", "The states at the Fermi level are averaged over about 0.1 eV.", "A label such as V1 counts that element's sites, in the structure's order.", "The formation energy is relative to bcc V, bcc Mo and antiferromagnetic bcc Cr.", "r²SCAN puts the magnetic metals Cr, Fe and Co too low in energy beside many of their compounds, so one that has been made can seem unstable, most of all where that element is among its competing phases. In our tests, the formation energies of CoSb, Co₂P, Zr₂Co, HfCo₂, FeGe, FeSi and Cr₃Si lay about 0.1 to 0.2 eV per atom above measured ones, but those of Pt's alloys with Cr or Fe (CrPt₃, FePt, FePt₃ and Fe₃Pt) lay about as far below.", "r²SCAN can give a metal moments that are too large, or that the real one lacks, and can choose the wrong order."], "values": {"formation_energy_eV_per_atom": -0.017, "energy_above_hull_meV_per_atom": 62, "cohesive_energy_eV_per_atom": 4.63, "band_gap_eV": 0.0, "states_at_fermi_level_per_eV_per_atom": 0.67, "unenhanced_sommerfeld_coefficient_mJ_per_K2_per_mol_of_atoms": 1.57, "density_g_per_cm3": 7.7, "volume_Å3_per_atom": 13.47, "magnetic_order": "ferrimagnetic", "kind_of_order_is_decided_in_this_method": true, "net_moment_μB_per_formula_unit": 0.14, "dimensions_of_bonding": 3, "is_polar": true, "nearest_neighbours_Å": {"V–Cr": 2.56, "V–Mo": 2.56}, "neighbours": {"V1": "4 Mo at 2.56 Å, 4 Cr (2 at 2.62 and 2 at 3.02 Å) and 6 V (2 at 2.68, 2 at 2.96 and 2 at 3.00 Å)", "V2": "4 Cr at 2.56 Å, 4 Mo (2 at 2.65 and 2 at 2.99 Å) and 6 V (2 at 2.68, 2 at 2.96 and 2 at 3.00 Å)", "Mo": "8 V (4 at 2.56, 2 at 2.65 and 2 at 2.99 Å), 4 Cr (2 at 2.60 and 2 at 3.03 Å) and 2 Mo at 3.00 Å", "Cr": "8 V (4 at 2.56, 2 at 2.62 and 2 at 3.02 Å), 4 Mo (2 at 2.60 and 2 at 3.03 Å) and 2 Cr at 3.00 Å"}, "lowest_mixture_of_other_formulas": [{"formula": "V3Mo2", "space_group": "R-3m", "share_of_atoms": 0.6, "formation_energy_eV_per_atom": -0.121, "structure_is_by_analogy": true}, {"formula": "Cr", "share_of_atoms": 0.25}, {"formula": "V14Mo", "space_group": "P-1", "share_of_atoms": 0.15, "formation_energy_eV_per_atom": -0.04, "structure_is_from": "our own calculations"}], "energy_above_that_mixture_meV_per_atom": 62}, "structure": {"cell": {"a": 2.998, "b": 4.148, "c": 8.666}, "sites": [["V", "2a", 0, 0, 0], ["V", "2b", 0, 0.5, 0.2442], ["Mo", "2a", 0, 0, 0.4922], ["Cr", "2b", 0, 0.5, 0.7474]], "relaxed_in": "r²SCAN", "before_relaxation": {"source": "a calculated one from the Alexandria database", "space_group": "Imm2", "cell": {"a": 3.006, "b": 4.206, "c": 8.572}, "sites": [["V", "2a", 0, 0, 0], ["V", "2b", 0, 0.5, 0.2438], ["Mo", "2a", 0, 0, 0.4908], ["Cr", "2b", 0, 0.5, 0.746]]}}, "notes_on_the_results": {"notes": ["Another structure of this formula, one built by analogy with a form of V₂WMo, in space group Fm-3m, is level with the crystal, and has nearly the same volume."]}, "run_times": {"relaxation_and_ground_state": ["The learned potential PET-OMat, first guess at the structure, which DFT may not use (4 atoms): 8 s on 4 vCPUs (AMD EPYC).", "r²SCAN single point, 2 runs (4 atoms, spin-polarised): 35 s (160 k-points) and 3.1 min (800 k-points, light settings) on 4 vCPUs (Intel Xeon).", "r²SCAN relaxation, 5 runs (4 atoms): from 25 s (800 k-points, spin-polarised, 8 steps) to 77 s (3,840 k-points, spin-polarised, 8 steps) on 16 vCPUs (Intel Xeon), summing to 3.9 min.", "r²SCAN relaxation (4 atoms, 800 k-points, 7 steps): 23 s on 4 vCPUs (Intel Xeon).", "r²SCAN single point, 14 runs (light settings): from 11 s (4 atoms, 960 k-points) to 60 s (8 atoms, 480 k-points, spin-polarised) on 4 vCPUs (Intel Xeon), summing to 7.1 min.", "r²SCAN single point, 11 runs (8 atoms, spin-polarised, light settings): from 21 s (480 k-points) to 60 s (512 k-points) on 16 vCPUs (Intel Xeon), summing to 6.8 min.", "r²SCAN single point with band energies (4 atoms, 3,840 k-points, bands at 596 k-points, spin-polarised): 30 s on 16 vCPUs (Intel Xeon).", "Together these used 3.7 vCPU-hours."]}}